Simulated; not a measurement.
{"formula": "Fe3Co4Ga", "space_group": "P4/mmm", "property": "surface energy and work function", "of": {"face": "(0 0 1)", "terminations": ["2 Co, with 2 Fe at 1.39 Å beneath it as cut", "FeGa, with 2 Co at 1.46 Å beneath it as cut"]}, "method": {"name": "r²SCAN on a slab", "program": "dft", "known_error": "In our r²SCAN tests on four faces of Fe and Ni, work functions were 0.25 to 1.0 eV too low, and Fe's mean surface energy matched measurement; other magnets' are untested."}, "notes": ["The slab was started in the crystal's magnetic order, and no other was tried at the face.", "The surface stress is rough: in our test on one face of a metal, it went from 0.8 to 1.9 N/m with the mesh and the thickness.", "The moments are sizes, for each element's outermost atoms, however deep those lie. Each is within a sphere whose radius is about 0.4 of its atom's shortest bond, so a change in that bond at the face changes the value by that alone.", "The slab's two sides differ, so its energy and stress are their means, and any pair of numbers is in the order of the terminations.", "The slab is bare and stoichiometric. A learned potential (PET-OMat) chose its cut and starting positions, from which r²SCAN relaxed it, with its middle held. A reconstruction may have been missed, and no other thickness was tried.", "The remaining notes are on the crystal's structure and ground state.", "r²SCAN can give a metal moments that are too large, or that the real one lacks, and can choose the wrong order."], "values": {"mean_surface_energy_J_per_m2": 2.54, "work_function_eV": [4.06, 4.08], "mean_tensile_surface_stress_averaged_over_directions_N_per_m": 2.7, "outer_atoms_move_out_from_slab_middle_A": [{"Co": -0.04}, {"Fe": -0.09, "Ga": 0.05}], "moment_within_spheres_of_topmost_atoms_μB": [{"Co": 1.97, "Fe": 2.92}, {"Co": 1.81, "Fe": 3.17}], "their_moment_within_spheres_in_the_crystal_μB": [{"Co": 1.7, "Fe": 3.04}, {"Co": 1.7, "Fe": 3.04}]}, "structure": {"cell": {"a": 4.016, "c": 5.69}, "sites": [["Fe", "1a", 0, 0, 0], ["Fe", "1b", 0, 0, 0.5], ["Fe", "1c", 0.5, 0.5, 0], ["Co", "4i", 0, 0.5, 0.2435], ["Ga", "1d", 0.5, 0.5, 0.5]], "relaxed_in": "r²SCAN", "starting_structure": "a calculated one from the Alexandria database", "slab": {"atoms": 16, "thickness_A": 11.4, "surface_cell": {"a": 4.02, "b": 4.02, "gamma": 90.0}}}, "ground_state": {"method": "r²SCAN", "program": "dft", "energy_above_hull_meV_per_atom": 0, "magnetic_order": "ferromagnetic"}, "notes_on_the_results": {"notes": ["The cut breaks 24.8 Co–Ga (2.48 Å), 24.8 Fe–Co (2.48 Å), 12.4 Co–Co (2.92 Å), 6.2 Fe–Fe (2.84 Å) and 6.2 Fe–Ga (2.84 Å) bonds per nm², for the two new faces together."]}, "run_times": {"this_property": ["The learned potential PET-OMat, first guess at the structure, which DFT may not use (8 atoms): 12 s on 4 vCPUs (AMD EPYC).", "The learned potential PET-OMat, screening and relaxations of candidate slabs, 4 runs (at most 96 atoms): from 17 s (1 face) to 2.3 min (13 faces) on 16 vCPUs, summing to 3.6 min.", "r²SCAN relaxation in a fixed cell, 5 runs (spin-polarised, cell with vacuum): from 32 s (16 atoms, 81 k-points, 5 steps) to 6.3 min (64 atoms, 30 k-points, 7 steps) on 16 vCPUs, summing to 18 min.", "r²SCAN single point, 7 runs (spin-polarised): from 41 s (16 atoms, 196 k-points, cell with vacuum) to 12 min (64 atoms, 56 k-points, cell with vacuum) on 16 vCPUs, summing to 26 min.", "r²SCAN single point, 2 runs (8 atoms, spin-polarised): 1.7 min (2,352 k-points) and 3.5 min (2,380 k-points) on 4 vCPUs (Intel Xeon Platinum 8259CL).", "Together these used 13 vCPU-hours.", "These runs were for 5 cuts of its faces together."]}}